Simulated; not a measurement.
{"formula": "K2Ca2(SO4)3", "space_group": "P2_13", "property": "effective masses", "method": {"name": "r²SCAN without spin–orbit coupling or phonons, as the bare bands' conductivity masses, averaged over each edge's carriers at 300 K", "program": "The DFT code and BoltzTraP2 26.3.1", "known_error": "We have no test on bands as narrow as its holes', whose masses depend strongly on the functional, and whose real carriers often hop as small polarons, while in our tests the electrons' masses of 12 semiconductors were 8% off HSE06's."}, "notes": ["The distance to the next band is the least at one k-point, among the states within 0.1 eV of the edge.", "A density-of-states mass gives the effective density of states at 300 K, and can lie under the conductivity mass where a band isn't parabolic.", "The remaining notes are on the crystal's structure and ground state.", "A real form can lie above another if it is made at high pressure or temperature. DFT can also misrank two forms, as r²SCAN puts rutile above anatase, and hcp Co above bcc.", "The gap in r²SCAN is typically 20 to 30% too narrow, by our tests."], "caution": "The crystal's structure or ground state is in some doubt; see the notes after the results.", "structure": {"cell": {"a": 10.48}, "sites": [["K", "4a", 0.0515, 0.0515, 0.0515], ["K", "4a", 0.8115, 0.8115, 0.8115], ["Ca", "4a", 0.3274, 0.3274, 0.3274], ["Ca", "4a", 0.5866, 0.5866, 0.5866], ["S", "12b", 0.0069, 0.2298, 0.374], ["O", "12b", 0.0156, 0.1028, 0.3125], ["O", "12b", 0.0215, 0.0873, 0.7248], ["O", "12b", 0.0373, 0.8259, 0.219], ["O", "12b", 0.0752, 0.8668, 0.7675]], "relaxed_in": "r²SCAN", "starting_structure": "a measured one from the Crystallography Open Database"}, "values": {"electron_mass_mₑ": 0.59, "electron_density_of_states_mass_mₑ": 0.58, "effective_density_of_conduction_states_at_300_K_per_cm3": 1.1e+19, "conduction_bottom_at": "Γ", "distance_to_the_next_conduction_band_eV": 1.02, "hole_mass_mₑ": 42, "hole_density_of_states_mass_mₑ": 19, "effective_density_of_valence_states_at_300_K_per_cm3": 2.1e+21, "valence_top_at": "Γ", "distance_to_the_next_valence_band_eV": 0.0}, "ground_state": {"method": "r²SCAN", "program": "dft", "energy_above_hull_meV_per_atom": 16, "magnetic_order": "none"}, "notes_on_the_results": {"notes": ["Three bands meet at the valence top, to within 5 meV.", "The remaining notes are on the crystal's structure and ground state.", "Another structure of this formula, one from the Materials Project in space group P2_12_12_1, lies 10 meV per atom below the crystal."]}, "run_times": {"this_property": ["r²SCAN single point with band energies, 6 runs (76 atoms, 3×3×3 k-mesh): from 20 s (bands at 1 k-point) to 9.5 min (bands at 320 k-points) on 16 vCPUs (AMD EPYC), summing to 23 min.", "BoltzTraP2, band interpolation and Boltzmann transport (76 atoms, 33 bands, 76 irreducible k-points): 4 s on 4 vCPUs (AMD EPYC).", "Together these used 6.2 vCPU-hours."]}}